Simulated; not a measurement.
{"formula": "Mg3ReH7", "space_group": "P6_3/mmc", "property": "vacancy", "of": {"defect": "Mg vacancy", "charge": 0}, "method": {"name": "r²SCAN supercell, relaxed in a fixed cell", "program": "dft", "known_error": "In 25 pure metals the vacancy's energy was 0.3 eV from the measured one on average and up to 1.1 eV off, and five vacancies other than O's in compounds with a gap were 0.2 to 1.1 eV too low; no alloy or metallic compound was checked, and of magnetic compounds only two oxides, whose O vacancies were 0.3 and 0.9 eV too high."}, "notes": ["Only the neutral defect was calculated, though in a crystal with a gap a charged one may cost less.", "An element's sites are numbered in the order in which the structure lists them.", "The values leave out spin–orbit coupling.", "The remaining notes are on the crystal's structure and ground state.", "The gap in r²SCAN is typically 20 to 30% too narrow, by our tests."], "values": {"formation_energy_with_its_atom_put_in_its_element_eV": null, "element_as": null, "change_of_net_moment_muB": null}, "structure": {"cell": {"a": 4.822, "c": 10.553}, "sites": [["Mg", "2b", 0, 0, 0.25], ["Mg", "4f", "1/3", "2/3", 0.0686], ["Re", "2a", 0, 0, 0], ["H", "2c", "1/3", "2/3", 0.25], ["H", "12k", 0.1685, 0.337, 0.5981]], "relaxed_in": "r²SCAN", "starting_structure": "a calculated one from the Materials Project"}, "ground_state": {"method": "r²SCAN", "program": "dft", "energy_above_hull_meV_per_atom": 0, "magnetic_order": "none"}, "notes_on_the_results": {"notes": ["Its energy isn't settled. Of the 40 atoms over 5.2 Å away, it moves 1 by more than the 0.5 Å that is allowed. The largest such move is H's 0.58 Å, so the supercell may be too small for it, or the crystal unstable. The crystal itself has a lower form, into which the defect lets it relax. With the atom put back, the supercell of 88 atoms relaxes to 2 meV per atom under the crystal, or 0.22 eV in all. There Mg has moved furthest, by 0.35 Å, and to within 0.1 Å the space group is Cc. In a supercell of 88 atoms that repeats every 9.6 Å, the calculation gave 3.01 eV for the vacancy on Mg2, against hcp Mg (space group P6_3/mmc). The vacancy is set against the supercell relaxed without it, which lies 0.22 eV under the undistorted crystal. A lone vacancy's energy in this crystal may be very different, so nothing here counts as a value. A learned potential (PET-OMat) finds the crystal itself ready to distort, as DFT does, so DFT started from the undistorted crystal. There was no general search for other minima, and one may be lower. Six further starting structures for DFT had a new bond between two of the vacancy's anions. One of those gave the lowest form, though those anions moved apart again. Its lead over the other forms may include the crystal's own gain."]}, "run_times": {"this_property": ["The learned potential PET-OMat, relaxations of a supercell with a vacancy (87 atoms, 2 defect positions): 2.0 min on 16 vCPUs (AMD EPYC).", "r²SCAN relaxation in a fixed cell, 14 runs (2×2×2 k-mesh): from 14 s (87 atoms, 7 steps) to 47 s (87 atoms, 16 steps) on 16 vCPUs (AMD EPYC), summing to 7.1 min.", "r²SCAN single point, 24 runs: from 13 s (87 atoms, 2×2×2 k-mesh, spin-polarised) to 28 s (87 atoms, 3×3×3 k-mesh) on 16 vCPUs (AMD EPYC), summing to 7.0 min.", "r²SCAN single point, 2 runs (22 atoms): 6 s (32 k-points) and 7 s (108 k-points) on 4 vCPUs (AMD EPYC).", "Together these used 4.3 vCPU-hours.", "Its runs, timed or not, include those on the perfect crystal, but not any shared ones behind its element's energy."]}}